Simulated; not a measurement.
{"formula": "Li3HoSb2", "space_group": "P-3m1", "property": "point defect", "of": {"defect": "interstitial H"}, "method": {"name": "HSE06 supercell at one k-point, with the atoms held where r²SCAN left them after a search in PBEsol, and corrected for its size", "program": "VASP 6.6.1, with our DFT code for the band gap and the permittivities, and pydefect 0.10.1 for the correction", "known_error": "Hydrogen's levels were 0.09 eV from measured ones on average in eight semiconductors; those tests had no host whose gap r²SCAN closes."}, "notes": ["A shallow level's depth isn't the hybrid's own, since the model takes its mass and permittivity from the study in r²SCAN.", "The remaining notes are on the crystal's structure and ground state.", "Ho is calculated as trivalent, with its 4f electrons held in the core, so their moment and levels are left out. Its PAW file is pslibrary's, regenerated with an added f projector that was set by agreement with VASP.", "The ground state's values with spin–orbit coupling are our DFT code's without it, plus the changes that VASP finds in r²SCAN, since our DFT code can't add it with our PAW files that hold 4f electrons in the core."], "caution": "Some of these results are doubtful; see the notes after them.", "structure": {"cell": {"a": 4.519, "c": 7.15}, "sites": [["Li", "1a", 0, 0, 0], ["Li", "2d", "1/3", "2/3", 0.1478], ["Ho", "1b", 0, 0, 0.5], ["Sb", "2d", "1/3", "2/3", 0.7469]], "relaxed_in": "r²SCAN", "starting_structure": "a calculated one from the Materials Project"}, "values": {"host_band_gap_eV": 0.14, "stable_charges": [0, -1], "transition_levels": [{"charges": "0/-1", "above_valence_band_eV": 0.0, "below_conduction_band_eV": 0.14, "kind": "shallow acceptor"}]}, "ground_state": {"method": "r²SCAN", "program": "our DFT code", "energy_above_hull_meV_per_atom": 0, "magnetic_order_without_4f_moments": "none"}, "notes_on_the_results": {"notes": ["Charges from +1 to −1 were calculated, in a supercell of 54 atoms whose images lie 10.6 Å apart. There, at one mean-value k-point, away from Γ, VASP relaxed nine defect structures with PBEsol, and then, with r²SCAN, the best at each charge that the defect held. A relaxation stops, often at its first step in the second functional, once it is predicted to gain under 4 meV more in the first or 8 meV in the second, and that gain is counted. One that runs out of steps may have up to 50 meV left. The size correction (after Kumagai and Oba) uses a static permittivity of 24 to 27 by axis, from our DFT code's perturbation theory with r²SCAN. That functional gives this crystal next to no gap, so the permittivity is a rough one, from a coarse k-mesh that avoids the points of high symmetry.", "VASP then ran HSE06 on two of the defect's structures and on the perfect cell, with the atoms held. Those are the states that were stable in r²SCAN or might become so, and the hybrid hasn't tested any other charge. The valence-band top is the perfect cell's highest level, moved by r²SCAN's step from its k-point to the true top, and the gap of 0.1 eV is HSE06's by our DFT code. Spin–orbit coupling is left out, and may narrow that gap by up to a few tenths of an eV. The 4f electrons of Ho are held in the core, so any band edge, level or trapping that they would bring is left out.", "As the Fermi level rises through the gap, the defect's charge goes from 0 to −1. (0/−1) is shallow: no deeper state of its hole was found, and a hydrogen-like model with a calculated band mass of 0.23 free-electron masses binds it by under 0.01 eV. No positive state was found to be stable in the gap.", "Counting from the valence-band top, the study from r²SCAN's energies, in the same gap, has (0/−1) shallow, under 0.01 eV from the valence-band top by a hydrogen-like model.", "At a charge of −1, it has 1 Li at 1.88 Å and 3 Ho at 2.30 to 2.40 Å.", "In HSE06 some of the charge is in a band at a charge of 0, so that state is left out.", "These further numbers aren't settled. A state at a charge of 0 isn't counted, since some of the charge is in a band. If it is counted, then by HSE06's own states, at 0 and −1, (0/−1) lies 0.20 eV inside the valence band. The energy of so spread a hole depends on the cell. At its one k-point, the perfect crystal's highest filled level lies 0.38 eV below the valence-band top, and the hole gains up to 0.11 eV by exchange with itself.", "Only its likeliest places were calculated, so a lower one may have been missed. With so narrow a gap in r²SCAN the bands are far from parabolic, so the band mass is rough, and so is a shallow level's depth. Only the nearest neighbours are listed, so longer bonds may be left out.", "In r²SCAN the crystal's bands meet or nearly do, so its step to the valence-band top is rough.", "The remaining notes are on the crystal's structure and ground state.", "The ground state's bands, in r²SCAN, touch or overlap only slightly, and that functional can close a real gap."]}, "run_times": {"this_property": ["Our DFT code, r²SCAN single point, 2 runs (6 atoms): 8 s (100 k-points) and 14 s (384 k-points) on 4 vCPUs (Intel Xeon).", "Our DFT code, HSE06 single point with band energies (6 atoms, 144 k-points, bands at 3 k-points): 39 s on 16 vCPUs (Intel Xeon).", "Our DFT code, r²SCAN single point with band energies (6 atoms, 196 k-points, bands at 4 k-points): 10 s on 4 vCPUs (Intel Xeon).", "Our DFT code, r²SCAN DFPT permittivity and Born charges with their ground state (6 atoms, 75 k-points): 3.1 min on 4 vCPUs (Intel Xeon).", "Our DFT code, r²SCAN DFPT Γ-point phonons with their ground state (6 atoms, 75 k-points): 7.6 min on 4 vCPUs (Intel Xeon).", "pydefect, finite-size charge corrections, 10 runs: 1 to 2 s each on 4 vCPUs, summing to 19 s.", "Its runs, timed or not, include those on the perfect crystal, and the semilocal search for the defect's structures."]}}